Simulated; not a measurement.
{"material": "LaNi₅ on GaN(000-1)", "family": "contacts to nitride semiconductors", "design": {"semiconductor": "GaN", "face": "(000-1)", "contact": "LaNi5"}, "name": "LaNi₅ on GaN(000-1)", "semiconductor": "GaN", "semiconductor_face": "(000-1)", "contact": "LaNi5", "contact_structure": "relaxed from COD 1000025", "contact_space_group": "P6/mmm", "spin": "collinear, started from parallel moments", "terminating_element": null, "segregated_element": null, "method": "Periodic cells of alternating semiconductor and contact, each with two interfaces and its own orientation of the contact, which takes the strain. The learned potential PET-MAD chose each cell's endings and arrangement. Our DFT code then relaxed all but the semiconductor's middle in r²SCAN (PAW, 480 eV). A barrier joins r²SCAN's Fermi level to the bulk's HSE06 band edges through the electrostatic potential in that middle, with spin–orbit coupling in the valence edge. It is the named face's, and the interface energy is the mean of that face's and the opposite one's. The interface energy is against the bulk semiconductor and the strained contact, whose strain energy is r²SCAN's, at the chemical potentials given, which are in the middle of any range that is left free, and against the pure element for any added atoms. What any stress in that crystal adds to their difference is taken out. The comparison with measurements doesn't test that strain energy. The interface energy with no reservoir has each cell at the potentials that favour it least, of those that the two crystals allow. A relaxation has settled once its forces are under 0.12 eV/Å and the next step promises under 0.03 eV, or once they are under 0.35 eV/Å and two steps have gained under 0.03 eV.", "check_against_measurements": {"summary": "This method failed its comparison with measurements on such contacts. Against published electron barriers of 13 contacts on GaN and AlN, it was 1.16 eV off (root mean square), though studies of n-type and p-type layers differ by more than that among themselves. Within one study, the difference between two contacts was 1.00 eV off, which is worse than the 0.42 eV of predicting none. AlGaN₂, BN, most compounds and interface energies are unchecked. That comparison came before the search was made to favour stoichiometric faces, and a rerun of most of its cases was still worse than predicting none. The calculated gaps of GaN and AlN are 3.15 and 5.61 eV, against a measured 3.43 (Liu et al., MRS Proceedings) and 6.02 (Physical Review B 82, 075208, 2010). So these values are this method's, and aren't known to be a real contact's.", "properties": {}}, "notes": ["on this polar face the barrier is rough, as the potential's slope in the semiconductor's middle is followed in a straight line to the face", "every interface is clean and at 0 K; the search lets the outer 3 to 4 Å of each crystal mix, which for a reactive metal can take up most or all of the contact, as that may be only 11 Å thick", "the search is short and can miss the lowest arrangement, and the barriers have no image lowering or band bending", "the k-mesh is shifted to leave out the zone's centre, so states at a band's very edge aren't sampled; a negative barrier means that the Fermi level lies in the band, and its size is rough", "VASP supplied the band edges' small steps from the k-mesh to the true extrema, and the spin–orbit shift", "in choosing the cells, any more or less N than a stoichiometric face has was priced at whichever end of the semiconductor's range of chemical potentials favours it least", "the search could add or remove outer atoms, so the element that meets the contact needn't be the one that usually ends this face"], "caution": "Some of these results are doubtful; see the notes after them.", "electron_barrier_eV": 1.34, "hole_barrier_eV": 1.82, "hse06_band_gap_eV": 3.15, "interface_energy_J_per_m2": 0.98, "interface_energy_with_no_reservoir_J_per_m2": 1.27, "values_are": "means over the cells", "cells_without_a_result": 0, "barrier_standard_error_eV": 0.27, "barrier_standard_error_is": "from the 0.27 eV by which such a contact's cells usually scatter", "chemical_potentials_against_the_elements_eV": {"Ga": -0.65, "N": -0.65, "La": -0.71, "Ni": -0.14}, "cells": [{"contact_face": "(0001)", "contact_strains_percent": [-1.8, -1.8], "area_angstrom2": 61.6, "formula": "Ga64La12N64Ni44", "electron_barrier_eV": 1.34, "hole_barrier_eV": 1.82, "interface_energy_J_per_m2": 0.98, "rough_electron_barrier_at_the_opposite_face_eV": 1.14, "k_mesh": [4, 4, 1], "largest_force_eV_per_angstrom": 0.288, "relaxation_settled": true, "thickest_mixed_layer_angstrom": 2.9, "contact_atoms": 56, "contact_atoms_over_3.6_angstrom_from_the_semiconductors": 32, "structure_from_the_learned_potential": {"lattice_angstrom": [[6.377, 5.523, 0.0], [-7.971, 2.761, 0.0], [0.773, 0.474, 37.774]], "species": ["Ni", "Ni", "Ni", "Ni", "Ni", "Ni", "Ni", "Ni", "Ni", "Ga", "Ni", "La", "La", "Ni", "Ni", "La", "N", "Ga", "Ga", "N", "N", "Ga", "Ga", "N", "N", "N", "N", "Ga", "Ga", "Ga", "Ga", "Ga", "N", "N", "Ga", "N", "N", "Ga", "Ga", "N", "N", "Ga", "N", "Ga", "Ga", "Ga", "Ga", "Ga", "Ga", "Ga", "N", "N", "N", "N", "N", "N", "N", "Ga", "Ga", "Ga", "Ga", "Ga", "Ga", "Ga", "N", "N", "N", "N", "N", "N", "N", "Ga", "Ga", "Ga", "Ga", "Ga", "Ga", "Ga", "N", "N", "N", "N", "N", "N", "N", "Ga", "Ga", "Ga", "Ga", "Ga", "Ga", "Ga", "N", "N", "N", "N", "N", "N", "N", "Ga", "Ga", "Ga", "Ga", "Ga", "Ga", "Ga", "N", "N", "N", "N", "N", "N", "N", "Ga", "Ga", "Ga", "Ga", "Ga", "Ga", "Ga", "N", "N", "N", "N", "N", "N", "N", "Ga", "Ga", "Ga", "Ga", "Ga", "Ga", "Ga", "N", "N", "N", "N", "N", "N", "N", "Ni", "Ni", "Ga", "La", "La", "La", "N", "Ni", "Ni", "Ni", "Ni", "Ni", "Ni", "Ni", "Ni", "Ni", "Ni", "Ni", "Ni", "La", "La", "La", "Ni", "Ni", "Ni", "Ni", "Ni", "Ni", "Ni", "Ni", "Ni", "Ni", "Ni", "Ni", "Ni", "Ni", "Ni", "La", "La", "La", "Ni", "Ni", "Ni"], "cartesian_positions_angstrom": [[0.409, 0.527, -15.15], [1.965, 5.181, -15.189], [1.125, 2.854, -15.107], [-2.001, 6.548, -15.064], [-0.409, 4.666, -14.933], [-5.183, 3.784, -15.039], [-2.722, 4.18, -14.876], [-3.493, 1.944, -15.097], [-2.007, 0.103, -15.148], [-1.122, 2.238, -14.332], [1.033, 1.553, -13.07], [-5.634, 1.454, -13.414], [3.342, 3.428, -13.403], [-0.714, -0.149, -13.137], [-1.741, 5.524, -12.963], [-1.55, 2.788, -11.446], [-1.566, 6.509, -9.941], [1.558, 2.678, -10.863], [-1.607, 8.271, -10.791], [1.594, 6.469, -10.234], [3.197, 3.652, -10.285], [-0.09, 5.505, -10.661], [-3.042, 5.564, -10.8], [-3.239, 3.766, -10.042], [0.118, 3.705, -10.043], [-6.449, 3.696, -9.962], [-1.594, 0.855, -10.039], [3.25, 5.514, -10.735], [-4.828, 2.854, -10.311], [0.002, 3.652, -8.123], [-1.595, 0.929, -8.121], [-3.162, 3.705, -8.087], [-0.005, 5.521, -7.483], [-3.214, 5.522, -7.477], [-6.413, 3.688, -8.015], [3.179, 5.507, -7.532], [-4.782, 2.73, -7.51], [-1.618, 6.483, -8.015], [3.188, 3.664, -8.214], [-1.598, 2.765, -7.466], [1.609, 2.776, -7.478], [1.584, 6.404, -8.078], [-0.024, 0.035, -7.393], [-4.778, 2.742, -5.5], [-3.215, 5.546, -5.505], [-1.604, 2.762, -5.496], [-0.004, 5.496, -5.517], [-0.001, 0.013, -5.46], [1.608, 2.773, -5.508], [3.182, 5.518, -5.53], [-6.356, 3.688, -4.88], [3.173, 3.706, -4.861], [-3.211, 3.702, -4.882], [-1.595, 6.442, -4.877], [-1.605, 0.912, -4.872], [0.006, 3.663, -4.871], [1.585, 6.428, -4.879], [-6.377, 3.682, -2.917], [3.188, 3.682, -2.917], [-3.188, 3.682, -2.917], [-1.594, 6.443, -2.917], [-1.594, 0.92, -2.917], [0.0, 3.682, -2.917], [1.594, 6.443, -2.917], [-4.783, 2.761, -2.277], [-3.188, 5.522, -2.277], [-1.594, 2.761, -2.277], [0.0, 5.522, -2.277], [0.0, 0.0, -2.277], [1.594, 2.761, -2.277], [3.188, 5.522, -2.277], [-4.783, 2.761, -0.32], [-3.188, 5.522, -0.32], [-1.594, 2.761, -0.32], [0.0, 5.522, -0.32], [0.0, 0.0, -0.32], [1.594, 2.761, -0.32], [3.188, 5.522, -0.32], [-6.377, 3.682, 0.32], [3.188, 3.682, 0.32], [-3.188, 3.682, 0.32], [-1.594, 6.443, 0.32], [-1.594, 0.92, 0.32], [0.0, 3.682, 0.32], [1.594, 6.443, 0.32], [-6.377, 3.682, 2.277], [3.188, 3.682, 2.277], [-3.188, 3.682, 2.277], [-1.594, 6.443, 2.277], [-1.594, 0.92, 2.277], [0.0, 3.682, 2.277], [1.594, 6.443, 2.277], [-4.783, 2.761, 2.917], [-3.188, 5.522, 2.917], [-1.594, 2.761, 2.917], [0.0, 5.522, 2.917], [0.0, 0.0, 2.917], [1.594, 2.761, 2.917], [3.188, 5.522, 2.917], [-4.783, 2.762, 4.866], [-3.187, 5.53, 4.866], [-1.589, 2.762, 4.866], [0.006, 5.531, 4.868], [-0.003, 0.001, 4.863], [1.588, 2.767, 4.87], [3.194, 5.519, 4.868], [-6.385, 3.681, 5.498], [3.184, 3.678, 5.507], [-3.185, 3.685, 5.491], [-1.591, 6.449, 5.508], [-1.591, 0.92, 5.514], [-0.006, 3.693, 5.507], [1.604, 6.443, 5.501], [-3.178, 3.685, 7.426], [-6.408, 3.676, 7.446], [-1.585, 6.465, 7.461], [1.596, 6.447, 7.45], [3.195, 3.693, 7.462], [-0.004, 3.682, 7.463], [-1.58, 0.915, 7.474], [-4.79, 2.788, 8.052], [1.599, 2.748, 8.07], [-3.169, 5.519, 8.078], [-0.006, 5.53, 8.084], [3.194, 5.543, 8.095], [-1.605, 2.756, 8.106], [-1.599, 8.279, 8.204], [-4.806, 2.817, 9.963], [1.641, 2.752, 10.008], [-3.177, 5.496, 10.007], [0.052, 5.499, 10.032], [-1.617, 2.771, 10.06], [3.158, 5.571, 10.059], [-1.58, 8.277, 10.202], [3.208, 3.696, 10.591], [0.019, 3.666, 10.648], [1.574, 6.508, 10.641], [-3.217, 3.687, 10.717], [-6.371, 3.698, 10.832], [-1.576, 6.373, 10.833], [-1.61, 0.93, 10.847], [-2.892, 3.724, 12.619], [-2.262, 1.263, 12.669], [-1.247, 5.512, 12.648], [0.193, 2.439, 12.708], [4.001, 3.947, 12.798], [-5.232, 2.039, 12.788], [1.744, 4.586, 13.628], [0.289, 5.152, 14.521], [-1.265, 7.014, 14.623], [-4.414, 4.238, 14.649], [-2.788, 2.433, 14.663], [2.76, 5.713, 14.664], [-2.078, 4.702, 14.672], [-1.208, 0.563, 14.71], [-6.765, 3.721, 14.82], [1.981, 3.264, 14.847], [-2.547, 1.078, 16.682], [-0.99, 5.627, 16.646], [2.327, 1.851, 16.738], [-0.404, 2.852, 16.657], [-5.216, 1.924, 16.7], [4.305, 3.811, 16.717], [0.07, 0.024, 16.704], [1.602, 4.788, 16.699], [-3.088, 3.816, 16.685], [1.172, 0.994, 18.691], [2.735, 5.638, 18.679], [-2.03, 4.718, 18.686], [-1.245, 0.545, 18.668], [0.337, 5.178, 18.691], [-4.393, 4.246, 18.733], [-2.832, 2.424, 18.68], [-1.238, 6.981, 18.706], [1.96, 3.329, 18.66], [-2.56, 1.04, 20.648], [-0.976, 5.587, 20.766], [2.252, 1.963, 20.683], [-0.426, 2.842, 20.434], [-5.208, 1.959, 20.635], [4.331, 3.785, 20.656], [0.069, 0.049, 20.664], [1.623, 4.708, 20.69], [-3.024, 3.849, 20.758]]}, "structure_relaxed_in_r2scan": {"lattice_angstrom": [[6.377, 5.523, 0.0], [-7.971, 2.761, 0.0], [0.596, 0.388, 37.859]], "species": ["Ni", "Ni", "Ni", "Ni", "Ni", "Ni", "Ni", "Ni", "Ni", "Ga", "Ni", "La", "La", "Ni", "Ni", "La", "N", "Ga", "Ga", "N", "N", "Ga", "Ga", "N", "N", "N", "N", "Ga", "Ga", "Ga", "Ga", "Ga", "N", "N", "Ga", "N", "N", "Ga", "Ga", "N", "N", "Ga", "N", "Ga", "Ga", "Ga", "Ga", "Ga", "Ga", "Ga", "N", "N", "N", "N", "N", "N", "N", "Ga", "Ga", "Ga", "Ga", "Ga", "Ga", "Ga", "N", "N", "N", "N", "N", "N", "N", "Ga", "Ga", "Ga", "Ga", "Ga", "Ga", "Ga", "N", "N", "N", "N", "N", "N", "N", "Ga", "Ga", "Ga", "Ga", "Ga", "Ga", "Ga", "N", "N", "N", "N", "N", "N", "N", "Ga", "Ga", "Ga", "Ga", "Ga", "Ga", "Ga", "N", "N", "N", "N", "N", "N", "N", "Ga", "Ga", "Ga", "Ga", "Ga", "Ga", "Ga", "N", "N", "N", "N", "N", "N", "N", "Ga", "Ga", "Ga", "Ga", "Ga", "Ga", "Ga", "N", "N", "N", "N", "N", "N", "N", "Ni", "Ni", "Ga", "La", "La", "La", "N", "Ni", "Ni", "Ni", "Ni", "Ni", "Ni", "Ni", "Ni", "Ni", "Ni", "Ni", "Ni", "La", "La", "La", "Ni", "Ni", "Ni", "Ni", "Ni", "Ni", "Ni", "Ni", "Ni", "Ni", "Ni", "Ni", "Ni", "Ni", "Ni", "La", "La", "La", "Ni", "Ni", "Ni"], "cartesian_positions_angstrom": [[0.572, 0.632, -15.217], [2.145, 5.264, -15.273], [1.301, 2.943, -15.166], [-1.838, 6.604, -15.106], [-0.25, 4.746, -14.998], [-5.006, 3.881, -15.097], [-2.576, 4.268, -14.926], [-3.303, 2.03, -15.138], [-1.804, 0.199, -15.15], [-0.935, 2.372, -14.338], [1.131, 1.674, -13.125], [-5.525, 1.532, -13.434], [3.471, 3.588, -13.403], [-0.316, -0.248, -13.192], [-1.618, 5.521, -12.96], [-1.606, 2.718, -11.425], [-1.6, 6.457, -9.918], [1.548, 2.661, -10.887], [-1.64, 8.205, -10.802], [1.512, 6.443, -10.157], [3.18, 3.612, -10.219], [-0.153, 5.486, -10.777], [-3.064, 5.521, -10.759], [-3.273, 3.723, -10.012], [0.076, 3.698, -10.068], [-6.502, 3.664, -9.968], [-1.642, 0.801, -10.039], [3.148, 5.492, -10.753], [-4.873, 2.82, -10.24], [-0.011, 3.667, -8.156], [-1.623, 0.903, -8.134], [-3.173, 3.69, -8.071], [-0.027, 5.497, -7.442], [-3.225, 5.523, -7.448], [-6.46, 3.691, -8.028], [3.15, 5.487, -7.504], [-4.808, 2.738, -7.492], [-1.617, 6.457, -8.032], [3.171, 3.645, -8.194], [-1.599, 2.745, -7.466], [1.586, 2.77, -7.464], [1.546, 6.391, -8.099], [-0.051, 0.005, -7.395], [-4.794, 2.748, -5.516], [-3.212, 5.521, -5.502], [-1.6, 2.753, -5.517], [-0.012, 5.508, -5.5], [-0.023, 0.001, -5.472], [1.589, 2.768, -5.514], [3.172, 5.509, -5.534], [-6.382, 3.682, -4.872], [3.176, 3.684, -4.864], [-3.2, 3.674, -4.877], [-1.607, 6.433, -4.863], [-1.623, 0.917, -4.865], [-0.01, 3.67, -4.864], [1.585, 6.435, -4.875], [-6.377, 3.682, -2.917], [3.188, 3.682, -2.917], [-3.188, 3.682, -2.917], [-1.594, 6.443, -2.917], [-1.594, 0.92, -2.917], [0.0, 3.682, -2.917], [1.594, 6.443, -2.917], [-4.783, 2.761, -2.277], [-3.188, 5.522, -2.277], [-1.594, 2.761, -2.277], [0.0, 5.522, -2.277], [0.0, 0.0, -2.277], [1.594, 2.761, -2.277], [3.188, 5.522, -2.277], [-4.783, 2.761, -0.32], [-3.188, 5.522, -0.32], [-1.594, 2.761, -0.32], [0.0, 5.522, -0.32], [0.0, 0.0, -0.32], [1.594, 2.761, -0.32], [3.188, 5.522, -0.32], [-6.377, 3.682, 0.32], [3.188, 3.682, 0.32], [-3.188, 3.682, 0.32], [-1.594, 6.443, 0.32], [-1.594, 0.92, 0.32], [0.0, 3.682, 0.32], [1.594, 6.443, 0.32], [-6.377, 3.682, 2.277], [3.188, 3.682, 2.277], [-3.188, 3.682, 2.277], [-1.594, 6.443, 2.277], [-1.594, 0.92, 2.277], [0.0, 3.682, 2.277], [1.594, 6.443, 2.277], [-4.783, 2.761, 2.917], [-3.188, 5.522, 2.917], [-1.594, 2.761, 2.917], [0.0, 5.522, 2.917], [0.0, 0.0, 2.917], [1.594, 2.761, 2.917], [3.188, 5.522, 2.917], [-4.787, 2.764, 4.87], [-3.186, 5.53, 4.871], [-1.59, 2.759, 4.87], [0.0, 5.526, 4.873], [-0.003, 0.003, 4.864], [1.594, 2.766, 4.876], [3.192, 5.526, 4.875], [-6.387, 3.681, 5.502], [3.191, 3.686, 5.506], [-3.186, 3.685, 5.486], [-1.591, 6.454, 5.508], [-1.587, 0.92, 5.517], [-0.002, 3.686, 5.507], [1.596, 6.447, 5.501], [-3.178, 3.687, 7.43], [-6.407, 3.68, 7.455], [-1.583, 6.465, 7.466], [1.597, 6.452, 7.457], [3.196, 3.696, 7.466], [-0.007, 3.686, 7.467], [-1.584, 0.914, 7.481], [-4.788, 2.79, 8.043], [1.597, 2.757, 8.056], [-3.168, 5.524, 8.065], [-0.0, 5.532, 8.082], [3.189, 5.541, 8.09], [-1.604, 2.758, 8.091], [-1.599, 8.28, 8.188], [-4.8, 2.828, 9.967], [1.64, 2.754, 9.997], [-3.167, 5.5, 10.003], [0.047, 5.506, 10.041], [-1.62, 2.772, 10.055], [3.156, 5.579, 10.061], [-1.584, 8.282, 10.208], [3.213, 3.702, 10.575], [0.02, 3.666, 10.624], [1.569, 6.519, 10.638], [-3.207, 3.695, 10.695], [-6.369, 3.709, 10.817], [-1.578, 6.376, 10.832], [-1.619, 0.94, 10.821], [-2.924, 3.722, 12.621], [-2.245, 1.234, 12.667], [-1.266, 5.51, 12.66], [0.192, 2.478, 12.712], [3.953, 3.916, 12.801], [-5.248, 2.048, 12.807], [1.744, 4.546, 13.64], [0.291, 5.15, 14.533], [-1.263, 7.014, 14.652], [-4.41, 4.216, 14.698], [-2.786, 2.422, 14.66], [2.762, 5.706, 14.673], [-2.069, 4.682, 14.691], [-1.2, 0.556, 14.725], [-6.77, 3.714, 14.862], [1.972, 3.243, 14.896], [-2.536, 1.048, 16.701], [-0.991, 5.615, 16.674], [2.313, 1.851, 16.78], [-0.414, 2.855, 16.685], [-5.201, 1.914, 16.718], [4.319, 3.793, 16.731], [0.061, 0.028, 16.731], [1.625, 4.784, 16.737], [-3.07, 3.815, 16.712], [1.174, 0.984, 18.727], [2.75, 5.632, 18.725], [-2.03, 4.712, 18.719], [-1.235, 0.54, 18.699], [0.345, 5.176, 18.717], [-4.39, 4.233, 18.763], [-2.83, 2.411, 18.706], [-1.234, 6.975, 18.734], [1.973, 3.324, 18.695], [-2.513, 1.057, 20.696], [-0.976, 5.562, 20.793], [2.25, 1.95, 20.706], [-0.421, 2.841, 20.474], [-5.209, 1.944, 20.681], [4.341, 3.783, 20.689], [0.066, 0.05, 20.707], [1.605, 4.7, 20.715], [-3.033, 3.823, 20.786]]}}], "notes_on_the_results": {"notes": ["in its cell the two crystals have mixed, so the interface isn't abrupt: the barrier there is that of the mixed layer found, and not of the contact's own crystal and face, and the interface energy includes the heat of that reaction, as far as this thin cell and short search let it go", "the search could add or remove atoms at the chemical potentials given, as if from a reservoir, and the interface energy includes what that gained; had the two crystals been their only source, with pure elements left over, the same cells would give 1.27 J/m², or less if those elements reacted in turn", "the learned potential has no spin; in r²SCAN the moments were started parallel, and some may have turned over; no other start was tried, though another order may lie lower, and the real crystal may be antiferromagnetic or nonmagnetic"]}, "run_times": ["structure search with the learned potential PET-MAD (184 atoms): 820 s on 16 vCPUs (Intel Xeon).", "r²SCAN relaxation in our DFT code (184 atoms): 1,164 s on 16 vCPUs (Intel Xeon).", "r²SCAN single point in our DFT code (184 atoms): 3,601 s on 60 vCPUs (Intel Xeon).", "r²SCAN relaxation of the bulk contact, strained and unstrained, in our DFT code (6 atoms): 186 s on 4 vCPUs (Intel Xeon)."]}